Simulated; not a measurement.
{"formula": "Sr(NO3)2", "space_group": "Pa-3", "property": "the elastic constants, and the bulk, shear and Young's moduli", "method": {"name": "small strains, starting from the crystal as relaxed in vdW-DF2", "program": "VASP 6.6.1", "run_in": "vdW-DF2", "as_run": ["VASP strained the relaxed crystal, in vdW-DF2."], "in_general": "The cell is strained slightly along each independent direction, its atoms are relaxed, and the elastic constants are read from the stresses, in the ground state's own method and magnetic order. The moduli are Hill's means for a dense polycrystal at 0 K. They say how a perfect crystal gives at first, and nothing of when it yields or breaks. Our DFT code, VASP or ABINIT gives the forces and stresses, and our own scripts fit the constants to them. Outside our DFT code they also relax the atoms, and they correct VASP's stress for its cutoff."}, "notes": ["VASP strained the relaxed crystal, in vdW-DF2."], "structure": {"cell": {"a": 7.909}, "sites": [["Sr", "4a", 0, 0, 0], ["N", "8c", 0.3449, 0.3449, 0.3449], ["O", "24d", 0.0235, 0.7267, 0.7843]], "relaxed_in": "vdW-DF2", "starting_structure": "a measured one from the Crystallography Open Database"}, "values": {"bulk_modulus_in_GPa": 34, "shear_modulus_in_GPa": 11, "Young's_modulus_in_GPa": 31}, "notes_on_the_results": {"notes": ["Elastic constants in GPa (atoms relaxed under strains of about 1%): C₁₁ = 43.2, C₁₂ = 29.9, C₄₄ = 16.4.", "A polycrystal, by Hill's mean: bulk modulus 34.4 GPa, shear modulus 11.4 GPa, Young's modulus 30.8 GPa, Poisson's ratio 0.35."]}, "run_times": {"this_calculation": ["The learned potential PET-OMat, finite-difference Hessian to precondition DFT's relaxation, 3 runs (36 atoms): 14 to 18 s each on 4 vCPUs (AMD EPYC), summing to 49 s.", "VASP, vdW-DF2 relaxation in a fixed cell for the elastic constants, 3 runs (36 atoms, 54 k-points): from 4.2 min (2 steps) to 18 min (4 steps) on 32 vCPUs, summing to 37 min.", "Together these used 20 vCPU-hours."]}}